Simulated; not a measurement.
{"formula": "La6SiS3Cl2", "space_group": "C2/m", "property": "relaxed structure and formation energy", "method": {"name": "r²SCAN+rVV10", "program": "dft"}, "notes": ["A learned potential took the relaxation's first steps, and DFT finished it. No distortion of lower symmetry was looked for, except any that an order of spins or orbitals brings, so the crystal may be unstable against one.", "The hull is built from a list of measured and predicted phases of these elements, in the same method. Most of those were relaxed by a learned potential and then loosely by DFT, which in a few left the potential's cell as it was.", "The states at the Fermi level are averaged over about 0.1 eV.", "A label such as La1 counts that element's sites, in the structure's order.", "Our list of phases has no other structure of this formula, so none was compared."], "values": {"formation_energy_eV_per_atom": -2.066, "energy_above_hull_meV_per_atom": 0, "cohesive_energy_eV_per_atom": 5.57, "band_gap_eV": 0.0, "states_at_fermi_level_per_eV_per_atom": 0.53, "unenhanced_sommerfeld_coefficient_mJ_per_K2_per_mol_of_atoms": 1.25, "density_g_per_cm3": 5.44, "volume_Å3_per_atom": 26.14, "magnetic_order": "none", "dimensions_of_bonding": 3, "is_polar": false, "nearest_neighbours_Å": {"La–S": 2.88, "La–Si": 2.98, "La–Cl": 3.05}, "neighbours": {"La1": "3 S (2 at 2.89 and 1 at 2.96 Å), 1 Si at 2.98 Å and 2 Cl at 3.06 Å", "La2": "3 S (2 at 2.88 and 1 at 2.96 Å), 1 Si at 2.98 Å and 2 Cl at 3.05 and 3.06 Å", "Si": "6 La at 2.98 Å [octahedron, angles 86 to 94°]", "S1": "6 La (4 at 2.88 and 2 at 2.96 Å)", "S2": "6 La (2 at 2.88, 2 at 2.89 and 2 at 2.96 Å)", "Cl": "6 La (2 at 3.05 and 4 at 3.06 Å)"}, "shortest_distances_of_other_pairs_Å": {"La–La": 3.98}, "lowest_mixture_of_other_formulas": [{"formula": "LaS", "space_group": "Fm-3m", "share_of_atoms": 0.467, "formation_energy_eV_per_atom": -2.466, "structure_is_from": "the Materials Project"}, {"formula": "La8Si3SCl4", "space_group": "R-3m", "share_of_atoms": 0.267, "formation_energy_eV_per_atom": -1.688, "structure_is_from": "Alexandria"}, {"formula": "La3SiCl3", "space_group": "I4_132", "share_of_atoms": 0.233, "formation_energy_eV_per_atom": -1.987, "structure_is_from": "the Materials Project"}, {"formula": "La", "share_of_atoms": 0.033}], "energy_above_that_mixture_meV_per_atom": -2}, "structure": {"cell": {"a": 7.267, "b": 12.548, "c": 7.292, "beta": 109.32}, "sites": [["La", "4i", 0.2372, 0, 0.7354], ["La", "8j", 0.2492, 0.338, 0.7345], ["Si", "2a", 0, 0, 0], ["S", "2d", 0, 0.5, 0.5], ["S", "4h", 0, 0.1671, 0.5], ["Cl", "4g", 0, 0.3327, 0]], "relaxed_in": "r²SCAN+rVV10", "before_relaxation": {"source": "a calculated one from the Alexandria database", "space_group": "C2/m", "cell": {"a": 7.271, "b": 12.605, "c": 7.331, "beta": 109.38}, "sites": [["La", "4i", 0.2364, 0, 0.7347], ["La", "8j", 0.2492, 0.3385, 0.7331], ["Si", "2a", 0, 0, 0], ["S", "2d", 0, 0.5, 0.5], ["S", "4h", 0, 0.1669, 0.5], ["Cl", "4g", 0, 0.3325, 0]]}}, "notes_on_the_results": {"notes": ["Through its 3 S and 2 Cl, each La shares edges with 8 La, and corners with 9 La (La–S/Cl–La 90 to 180°). That count leaves out Si.", "The formation energy is relative to double hcp La, diamond Si, orthorhombic S₈ and Cl₂ molecules.", "No lower state came from starting with parallel or opposed spins."], "on_the_method": {"known_error": "On compounds with a large volume per atom in our tests, it missed measured formation enthalpies by 0.06 eV per atom and volumes by 1.7% on average. Its competing phases and elements may have used any of our builds. Put on one zero, their energies agreed within 0.13 meV per atom in nine of ten, but about one magnetic run in fifty ended in another state."}}, "run_times": {"relaxation_and_ground_state": ["The learned potential PET-MAD, first guess at the structure, which DFT may not use (12 atoms): 16 s on 4 vCPUs (AMD EPYC).", "r²SCAN+rVV10 single point, 2 runs (12 atoms): 19 s (96 k-points, light settings) and 25 s (36 k-points, spin-polarised) on 4 vCPUs (Intel Xeon).", "r²SCAN+rVV10 single point, 10 runs: from 7 s (12 atoms, 96 k-points, spin-polarised, light settings) to 26 s (24 atoms, 48 k-points, spin-polarised, light settings) on 16 vCPUs, summing to 2.5 min.", "r²SCAN+rVV10 relaxation (12 atoms, 5×5×5 k-mesh, 6 steps): 20 s on 16 vCPUs (Intel Xeon).", "r²SCAN+rVV10 single point with band energies (12 atoms, 160 k-points, bands at 241 k-points): 19 s on 16 vCPUs (Intel Xeon).", "Together these used 55 vCPU-minutes."]}}